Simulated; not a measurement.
{"formula": "Ba2ZrO4", "space_group": "I4/mmm", "property": "point defect", "of": {"defect": "F on O's site", "site": ["O", "4e", 0, 0, 0.1572]}, "method": {"name": "r²SCAN supercell at one k-point, searched from several starting structures in PBEsol, relaxed in VASP, given its energies by single points in our DFT code, corrected for its size, and set against HSE06's band edges", "program": "VASP 6.6.1 for the supercells' structures, with our DFT code for their energies, our DFT code for the band edges and the permittivity, and pydefect 0.10.1 for the correction", "known_error": "Twenty donors' levels were 0.15 eV from measured ones on average, but the seven deeper than 0.1 eV were 0.4 off and the worst 1.4; formation energies were 0.5 eV off for Schottky and Frenkel pairs, nearly all in halides, and a like calculation of neutral oxygen vacancies was 0.8 eV off. All those tests but the oxygen vacancies' had VASP's energies for the supercells, and not our DFT code's. The cells weren't relaxed again in our DFT code, which would usually change the energies only slightly."}, "notes": ["The remaining notes are on the crystal's structure and ground state.", "The gap in r²SCAN is typically 20 to 30% too narrow, by our tests."], "caution": "Some of these results are doubtful; see the notes after them.", "structure": {"cell": {"a": 4.196, "c": 13.474}, "sites": [["Ba", "4e", 0, 0, 0.3527], ["Zr", "2a", 0, 0, 0], ["O", "4c", 0, 0.5, 0], ["O", "4e", 0, 0, 0.1572]], "relaxed_in": "r²SCAN", "starting_structure": "a calculated one from the Materials Project"}, "values": {"host_band_gap_eV": 4.6, "stable_charges": [1, 0], "further_charges_may_be_stable": true, "transition_levels": [{"charges": "+1/0", "above_valence_band_eV": 4.6, "below_conduction_band_eV": 0.01, "kind": "shallow donor"}], "formation_energy_with_fermi_level_at_valence_band_top_eV": {"+1": -3.61, "0": 0.99}, "formation_energy_with_fermi_level_in_mid_gap_eV": -1.3, "growth_for_these_energies": {"favours_the_defect": "most", "chemical_potentials_from_elements_at_0_K_eV": {"F": -6.28, "O": -5.65}, "in_equilibrium_with": ["elemental Ba", "solid Ba₃Zr₂O₇ from the Materials Project", "solid BaF₂ from the Materials Project"]}}, "ground_state": {"method": "r²SCAN", "program": "our DFT code", "energy_above_hull_meV_per_atom": 0, "magnetic_order": "none"}, "notes_on_the_results": {"notes": ["Charges from +1 to −1 were calculated, in a supercell of 63 atoms whose images lie 11.2 Å apart. There, at one mean-value k-point, away from Γ, VASP relaxed eight defect structures with PBEsol, and then, with r²SCAN, the best at each charge that the defect held. A relaxation stops, often at its first step in the second functional, once it is predicted to gain under 4 meV more in the first or 8 meV in the second, and that gain is counted. One that runs out of steps may have up to 50 meV left. The size correction (after Kumagai and Oba) uses a static permittivity of 20 to 44 by axis. Of two sites it is on the one that is lowest at a charge of +1, by 0.64 eV in PBEsol. Its other charges were started only there, and on another site its levels may differ.", "Aligned by the mean electrostatic potential, HSE06's valence-band top lies 0.74 eV below r²SCAN's, and its conduction-band bottom 0.24 eV above r²SCAN's, whose gap is 3.63 eV with the supercell's settings. Unless it is said below, a deep level stays put while those edges move, so its depth changes by that edge's shift.", "The formation energies and levels are from single points in our DFT code with r²SCAN, at the same k-point, on the structures that VASP relaxed: the perfect cell's and the defect's at a charge of +1. The elements' energies are our DFT code's too, as the chemical potentials are. The structures, the spins, the orbitals that decide which states count and the band masses are VASP's. So are r²SCAN's own gap and band edges above.", "The level (+1/0) is shallow: no deeper state of its electron was found by a search that began in PBEsol, and a hydrogen-like model with a calculated band mass of 0.55 free-electron masses binds it by under 0.01 eV.", "At a charge of +1, it has 1 Zr at 2.36 Å and 5 Ba at 2.64 to 3.04 Å, where O had 1 Zr at 2.12 Å and 5 Ba at 2.63 to 2.97 Å.", "At a charge of −1 each of the search's usual starting structures that settled in PBEsol left the extra electrons in its conduction band, which lies too low, or just below it, in an orbital that reaches far from the defect. In the perfect supercell, the best of nine other k-points puts the lowest empty level 0.06 eV higher than the usual one does. So three distorted starting structures were relaxed again at that k-point, whose total energies can't be set against the usual one's. None gave a settled structure with those electrons localised below the usual k-point's conduction band. A DX centre isn't ruled out.", "F₂ and O₂ are taken as no richer than at 1000 K and 1 bar, and all else is at 0 K. With the Fermi level less than 3.61 eV above the valence-band top its energy is below zero, so it would form until it had pushed the Fermi level back.", "Only the nearest neighbours are listed, so longer bonds may be left out. HSE06 often makes so wide a gap too narrow, by a few tenths of an eV or, in the widest, by over 2 eV, so levels may lie further from one edge or both than is given, and one just inside the true gap may be missed. The edges' error also passes into the formation energies of charged states, and of those with a shallow or localised carrier."]}, "run_times": {"this_property": ["Our DFT code, r²SCAN single point, 3 runs: from 6 s (7 atoms, 72 k-points) to 53 s (63 atoms, 1 k-point) on 4 vCPUs, summing to 97 s.", "Our DFT code, HSE06 single point with band energies (7 atoms, 75 k-points, bands at 3 k-points): 19 s on 16 vCPUs (AMD EPYC).", "Our DFT code, r²SCAN single point with band energies (7 atoms, 147 k-points, bands at 4 k-points): 6 s on 4 vCPUs (AMD EPYC).", "Our DFT code, r²SCAN DFPT Γ-point phonons, permittivity and Born charges with their ground state (7 atoms, 72 k-points, 72-point k-mesh for the density and further k-points of its own for the field's response): 48 s on 4 vCPUs (Intel Xeon Platinum 8259CL).", "pydefect, finite-size charge corrections, 8 runs: 2 to 3 s each on 4 vCPUs, summing to 20 s.", "Its runs, timed or not, include those on the perfect crystal, and any on an element, but not those behind its hull of competing phases."]}}